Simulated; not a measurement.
{"material": "amorphous SiO₂/largely crystalline HfO₂ with an oxide layer of 75% Sc and 25% Ag", "family": "dipole layers between amorphous silica and largely crystalline hafnia", "design": {"dopant": "Sc", "codopant": "Ag", "share": 25}, "added_cations_1e14_per_cm2": {"Ag": 1.81, "Sc": 5.44}, "method": "Learned potentials made this structure. NEP89 quenched the two films, and PET-MAD relaxed them, and then, with every mass set to 25 u, melted the middle of the stack at 5000 K, held it at 3200 K for 4.5 ps, cooled it to 1400 K in 9 ps and then to 100 K, and relaxed it. r²SCAN at 500 eV (PAW, Γ point, dipole correction) then relaxed it for up to 12 steps, towards 0.12 eV/Å. Atoms tagged 0 stayed where the potentials put them, and those tagged 2 moved as one body. The undoped stacks' and crystalline oxides' values were calculated beforehand in the DFT code, with the same PAW files. A threshold shift is the vacuum step of a blank, which is the same stack with a layer of HfO₂, less this stack's.", "check_against_measurements": "This method missed its check: for six elements, differences between mean shifts were 0.32 V off, where 0.25 was allowed and predicting no change gives 0.44. That supports a large change's direction, and not its size. The other quantities are unchecked. No measured shift was compared for Ag. Measured with Sc alone, in other stacks: −0.05 V for a whole film of its oxide, with fixed charge taken out (Adachi et al., ECS Transactions 11(4), 157, 2007).", "limits": "There is no silicon channel, gate metal or fixed charge, and the layer was put at the interface by hand. The potentials have no explicit long-range electrostatics. PET-MAD's energies favour large dipoles more than r²SCAN's do, so it probably exaggerates differences between layers. The slab's free faces can set its gap. The melt's height is fixed by an assumed volume for each oxide, which the added thickness mostly repeats.", "note": "This is one small glass. Its step scatters from glass to glass by 0.6 to 1.2 V, depending on the layer, so only the mean of many is a prediction. A state's shares are as the DFT code divides it among the atoms, and another division would give other shares.", "zero_of_the_shifts": "The blank only adds HfO₂ to HfO₂, which should shift nothing, yet its vacuum step lies 0.26 ± 0.05 V from that of the stack with no layer, for an unknown cause. So the zero of these shifts is unsure by about that much, and those from the blank were mostly more negative than the measured ones.", "threshold_shift_of_all_cells_V": {"mean": -0.388, "standard_error": 0.074, "cells": 125, "mean_from_the_stack_with_no_layer": -0.122}, "r2SCAN": {"vacuum_step_hafnia_less_silica_eV": -1.865, "slab_gap_eV": 3.506, "highest_filled_state_shares": {"Si": 0.01, "O": 0.48, "Hf": 0.01, "Sc": 0.02, "Ag": 0.48}, "lowest_empty_state_shares": {"Si": 0.02, "O": 0.43, "Hf": 0.17, "Sc": 0.12, "Ag": 0.26}, "threshold_shift_V": -0.536, "largest_force_left_eV_per_angstrom": 0.191, "dopants": {"Ag": {"effective_coordination_number": 5.25, "oxygen_bond_angstrom": 2.498, "share_of_its_oxygens_on_Si": 0.5, "share_of_its_oxygens_on_Hf": 0.5}, "Sc": {"effective_coordination_number": 4.69, "oxygen_bond_angstrom": 2.058, "share_of_its_oxygens_on_Si": 0.46, "share_of_its_oxygens_on_Hf": 0.54}}, "Si_O_Si_bridges": 42, "oxygens_on_one_Si": 12, "O_O_bonds": 0}, "structure_from_the_learned_potentials": {"cell_angstrom": [10.5, 10.5, 29.0], "elements": "Si O O O O O Si Si Si O O Si O O O O Si O Si O O Si Si O O O Si O O Si O O Si Si O Si O Si O O Si Si Si O O O O O Si O O O O O O O O O Si O O O Si O Si O Si O O O Si O Hf Hf Hf O O O O O O O O O O O O Hf Hf Hf O O Hf Hf Hf O Hf Hf O Hf Hf O O O O O Hf O O O Hf Hf O Hf O O O Hf O Hf O O O O O O O O Hf O O O O O O Hf Hf Hf O Hf O O O O O O O Sc O Sc O O O Ag O Ag Sc Sc Sc Sc O O", "tags": "111000101110100101011000000101000111100011001001010100101011011010010101222211222112211111121122212121211122111121112212211112222212212122211122111111111111111111", "positions_angstrom": [[9.832, 6.62, 10.892], [9.002, 5.453, 10.093], [5.361, 9.256, 10.753], [1.648, 9.165, 5.821], [3.771, 7.743, 5.444], [7.476, 1.032, 6.084], [3.457, 4.208, 12.461], [8.667, 5.42, 8.498], [8.714, 6.338, 13.662], [4.301, 0.037, 13.06], [6.784, 3.586, 10.892], [5.131, 8.196, 6.23], [2.468, 3.382, 13.389], [7.151, 5.95, 8.378], [3.136, 3.356, 7.387], [7.807, 7.592, 13.164], [9.757, 3.975, 6.475], [9.35, 6.654, 15.122], [4.71, 3.02, 7.359], [4.24, 3.269, 11.395], [2.022, 4.522, 9.394], [0.182, 9.459, 6.437], [2.316, 7.725, 6.14], [6.136, 0.165, 8.107], [9.752, 8.157, 6.1], [8.655, 4.036, 7.664], [6.038, 0.501, 6.547], [2.982, 6.568, 15.014], [9.465, 2.635, 5.67], [2.186, 5.861, 10.325], [4.958, 1.707, 6.421], [1.26, 6.576, 5.721], [10.224, 6.617, 6.285], [5.098, 9.285, 12.42], [7.796, 5.006, 13.519], [5.491, 2.776, 10.463], [0.478, 7.469, 17.716], [5.891, 5.716, 7.389], [1.317, 1.88, 8.688], [0.708, 3.971, 7.192], [6.213, 10.392, 9.792], [4.346, 6.608, 14.199], [0.189, 0.71, 8.847], [9.818, 6.382, 7.857], [9.033, 9.868, 12.434], [0.458, 9.828, 8.013], [9.933, 0.17, 5.722], [5.789, 1.189, 10.664], [9.016, 1.282, 6.438], [2.514, 5.32, 11.782], [6.062, 6.858, 6.215], [10.324, 0.172, 10.322], [9.345, 1.273, 8.059], [4.539, 5.926, 8.28], [3.304, 7.049, 10.065], [2.402, 7.455, 7.75], [9.273, 8.096, 10.562], [9.585, 5.311, 5.547], [0.704, 0.469, 15.429], [4.543, 5.182, 13.264], [4.741, 8.423, 7.801], [6.558, 9.814, 13.087], [9.123, 9.684, 10.831], [5.104, 2.772, 8.903], [8.007, 9.165, 13.479], [5.697, 9.625, 5.724], [1.774, 3.389, 8.257], [0.823, 6.669, 10.344], [5.662, 4.224, 6.789], [4.683, 7.854, 13.14], [3.788, 7.325, 8.557], [7.777, 10.092, 10.033], [4.428, 4.445, 23.117], [7.928, 9.698, 23.135], [6.178, 1.781, 22.02], [7.928, 0.666, 21.742], [2.653, 7.226, 19.808], [6.09, 9.57, 18.975], [6.18, 8.403, 23.504], [4.429, 3.192, 21.532], [7.932, 8.447, 21.549], [7.88, 6.866, 17.833], [9.9, 2.876, 11.786], [6.176, 5.592, 23.549], [6.175, 0.347, 23.556], [4.36, 1.758, 18.002], [6.208, 2.041, 19.842], [4.52, 3.37, 19.323], [4.49, 8.268, 19.388], [6.035, 5.625, 17.235], [0.724, 10.316, 18.913], [4.428, 0.665, 21.735], [9.744, 5.829, 18.244], [1.069, 3.596, 19.499], [4.428, 9.699, 23.132], [0.928, 0.666, 21.735], [0.928, 4.447, 23.122], [7.988, 3.347, 19.365], [4.43, 8.445, 21.548], [6.126, 0.784, 17.941], [7.927, 4.445, 23.12], [1.03, 4.952, 17.907], [2.678, 0.349, 23.553], [5.861, 0.357, 16.069], [10.124, 3.708, 14.714], [2.874, 4.569, 19.599], [2.68, 7.035, 22.029], [9.675, 3.153, 23.495], [9.523, 1.964, 19.883], [8.303, 9.432, 15.009], [5.654, 1.052, 14.244], [1.053, 8.428, 19.344], [9.681, 8.406, 23.505], [7.798, 8.279, 19.349], [9.711, 4.647, 19.869], [7.837, 1.837, 17.829], [7.929, 5.921, 21.737], [9.677, 1.784, 22.024], [6.193, 7.218, 19.972], [9.68, 7.036, 22.03], [2.68, 5.594, 23.55], [4.563, 7.046, 17.838], [3.084, 9.558, 18.768], [9.668, 7.423, 19.867], [2.682, 2.055, 19.907], [2.679, 3.154, 23.487], [0.924, 3.193, 21.538], [9.679, 0.348, 23.556], [2.678, 1.782, 22.018], [7.928, 3.193, 21.535], [6.303, 4.508, 19.048], [9.678, 5.594, 23.55], [0.93, 5.918, 21.736], [4.273, 4.482, 17.471], [0.928, 8.444, 21.548], [9.706, 0.902, 18.136], [0.928, 9.7, 23.131], [6.179, 7.036, 22.028], [6.177, 3.151, 23.489], [2.46, 0.886, 18.18], [8.89, 4.124, 17.6], [0.887, 2.232, 18.089], [4.43, 5.918, 21.731], [2.678, 8.406, 23.502], [7.294, 2.378, 13.945], [9.845, 6.214, 12.467], [4.763, 2.714, 14.605], [0.602, 2.681, 13.266], [2.1, 0.907, 16.211], [6.068, 4.201, 14.398], [8.706, 9.596, 18.082], [0.716, 0.859, 13.905], [5.588, 6.237, 15.254], [2.832, 3.17, 15.737], [9.887, 1.291, 16.158], [1.153, 5.387, 14.878], [2.861, 5.82, 17.949], [8.682, 3.058, 15.803], [9.435, 8.395, 16.216], [8.181, 3.404, 12.253], [6.837, 4.126, 16.189], [0.476, 9.442, 15.85]]}, "structure_after_r2SCAN": {"cell_angstrom": [10.5, 10.5, 29.0], "elements": "Si O O O O O Si Si Si O O Si O O O O Si O Si O O Si Si O O O Si O O Si O O Si Si O Si O Si O O Si Si Si O O O O O Si O O O O O O O O O Si O O O Si O Si O Si O O O Si O Hf Hf Hf O O O O O O O O O O O O Hf Hf Hf O O Hf Hf Hf O Hf Hf O Hf Hf O O O O O Hf O O O Hf Hf O Hf O O O Hf O Hf O O O O O O O O Hf O O O O O O Hf Hf Hf O Hf O O O O O O O Sc O Sc O O O Ag O Ag Sc Sc Sc Sc O O", "tags": "111000101110100101011000000101000111100011001001010100101011011010010101222211222112211111121122212121211122111121112212211112222212212122211122111111111111111111", "positions_angstrom": [[9.89, 6.665, 10.754], [9.01, 5.444, 10.091], [5.383, 9.169, 10.566], [1.648, 9.165, 5.821], [3.771, 7.743, 5.444], [7.476, 1.032, 6.084], [3.379, 4.19, 12.351], [8.667, 5.42, 8.498], [8.878, 6.239, 13.443], [4.278, -0.099, 12.788], [6.581, 3.57, 11.154], [5.131, 8.196, 6.23], [2.343, 3.449, 13.318], [7.151, 5.95, 8.378], [3.136, 3.356, 7.387], [7.932, 7.493, 13.055], [9.757, 3.975, 6.475], [9.588, 6.393, 14.902], [4.71, 3.02, 7.359], [3.993, 3.199, 11.226], [2.032, 4.518, 9.388], [0.182, 9.459, 6.437], [2.316, 7.725, 6.14], [6.136, 0.165, 8.107], [9.752, 8.157, 6.1], [8.655, 4.036, 7.664], [6.038, 0.501, 6.547], [3.268, 6.383, 15.003], [9.465, 2.635, 5.67], [2.178, 5.885, 10.268], [4.958, 1.707, 6.421], [1.26, 6.576, 5.721], [10.224, 6.617, 6.285], [5.098, 9.156, 12.212], [7.983, 4.948, 13.135], [5.392, 2.744, 10.485], [0.82, 7.359, 17.104], [5.891, 5.716, 7.389], [1.317, 1.88, 8.688], [0.708, 3.971, 7.192], [6.216, 10.389, 9.747], [4.516, 6.511, 13.99], [0.189, 0.71, 8.847], [9.818, 6.382, 7.857], [9.054, 9.833, 12.382], [0.458, 9.828, 8.013], [9.933, 0.17, 5.722], [5.732, 1.152, 10.664], [9.016, 1.282, 6.438], [2.398, 5.341, 11.75], [6.062, 6.858, 6.215], [10.371, 0.117, 10.31], [9.345, 1.273, 8.059], [4.539, 5.926, 8.28], [3.333, 7.045, 10.073], [2.402, 7.455, 7.75], [9.235, 8.099, 10.446], [9.585, 5.311, 5.547], [1.041, 0.251, 14.755], [4.545, 5.149, 13.0], [4.741, 8.423, 7.801], [6.566, 9.633, 12.891], [9.13, 9.678, 10.777], [5.104, 2.772, 8.903], [8.022, 9.067, 13.372], [5.697, 9.625, 5.724], [1.774, 3.389, 8.257], [0.845, 6.735, 10.126], [5.662, 4.224, 6.789], [4.662, 7.752, 12.927], [3.788, 7.325, 8.557], [7.788, 10.164, 10.027], [4.788, 4.315, 22.496], [8.289, 9.568, 22.514], [6.538, 1.651, 21.399], [8.288, 0.536, 21.122], [2.999, 7.131, 19.21], [6.474, 9.415, 18.376], [6.54, 8.273, 22.883], [4.79, 3.062, 20.911], [8.292, 8.317, 20.929], [8.219, 6.738, 17.274], [10.028, 2.736, 11.07], [6.536, 5.462, 22.929], [6.535, 0.216, 22.935], [4.706, 1.664, 17.456], [6.59, 1.893, 19.232], [4.828, 3.29, 18.722], [4.846, 8.12, 18.782], [6.434, 5.473, 16.714], [1.131, 10.193, 18.3], [4.788, 0.535, 21.114], [10.089, 5.651, 17.538], [1.454, 3.484, 18.868], [4.788, 9.569, 22.511], [1.288, 0.536, 21.115], [1.288, 4.316, 22.502], [8.354, 3.201, 18.734], [4.791, 8.314, 20.928], [6.461, 0.662, 17.426], [8.287, 4.315, 22.5], [1.378, 4.81, 17.205], [3.038, 0.219, 22.932], [5.996, 0.332, 15.576], [9.928, 3.256, 13.737], [3.198, 4.462, 18.964], [3.04, 6.905, 21.408], [10.035, 3.023, 22.875], [9.885, 1.823, 19.255], [8.333, 9.293, 14.9], [5.691, 1.01, 13.789], [1.394, 8.287, 18.743], [10.041, 8.275, 22.885], [8.163, 8.132, 18.772], [10.065, 4.5, 19.186], [8.199, 1.655, 17.184], [8.289, 5.79, 21.116], [10.038, 1.654, 21.403], [6.551, 7.072, 19.372], [10.04, 6.906, 21.41], [3.04, 5.464, 22.929], [4.958, 6.892, 17.266], [3.49, 9.42, 18.102], [10.046, 7.257, 19.264], [3.009, 1.926, 19.302], [3.04, 3.023, 22.867], [1.284, 3.063, 20.917], [10.04, 0.218, 22.936], [3.038, 1.652, 21.398], [8.288, 3.063, 20.914], [6.659, 4.36, 18.496], [10.038, 5.463, 22.929], [1.29, 5.788, 21.115], [4.634, 4.36, 16.877], [1.289, 8.314, 20.928], [10.115, 0.785, 17.516], [1.288, 9.57, 22.51], [6.539, 6.906, 21.408], [6.537, 3.021, 22.868], [2.847, 0.732, 17.561], [9.164, 3.971, 16.93], [1.274, 2.118, 17.433], [4.79, 5.788, 21.111], [3.038, 8.276, 22.882], [7.408, 2.184, 13.541], [10.068, 6.282, 12.319], [4.811, 2.704, 13.993], [0.761, 2.42, 12.524], [2.412, 0.606, 15.617], [6.23, 4.108, 13.814], [9.171, 9.453, 17.596], [1.116, 0.672, 13.238], [5.897, 6.138, 14.796], [3.022, 2.997, 15.475], [10.26, 1.089, 15.518], [1.144, 5.223, 14.414], [3.219, 5.768, 17.069], [8.746, 2.731, 15.181], [9.771, 8.291, 15.806], [8.479, 3.303, 11.974], [7.037, 3.924, 15.605], [0.732, 9.204, 15.033]]}, "run_times": ["melt and quench of 2 cells with the learned potential PET-MAD, 64 runs (162 atoms): 1,986 to 4,595 s each on 4 vCPUs (AMD EPYC, Intel Xeon).", "r²SCAN relaxation, 125 runs (162 atoms): 136 to 668 s each on 16 vCPUs (AMD EPYC, Intel Xeon).", "HSE06 single point, 4 runs (162 atoms): 524 to 683 s each on 16 vCPUs (AMD EPYC)."]}